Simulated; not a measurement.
{"formula": "CdZn3Se4", "space_group": "P-4m2", "property": "infrared spectrum", "method": {"name": "r²SCAN+rVV10, from the harmonic vibrations at Γ and the Born charges, with the response to a field in r²SCAN", "program": "dft", "known_error": "In our tests of r²SCAN on 200 measured infrared and Raman lines of 41 crystals, half of the frequencies were within 1.6% and nine in ten within 7%, soft ones worst, but no intensity was compared with a measurement."}, "notes": ["By symmetry, the optical modes are 3A1, seen in Raman spectra alone; and 4B2 + 7E, seen in both Raman and infrared spectra.", "Only a few kinds of bond are examined in naming a mode's motion, so it may also stretch others.", "The lines are at their harmonic, transverse frequencies. Stability away from Γ wasn't calculated. Intensities are areas, averaged over directions and for a mole of the formula as it's written. A relative one has the largest as 100, and is null where symmetry forbids the line. Brackets give the direction of the field that is absorbed. Only the main shares of the kinetic energy are given.", "The remaining notes are on the crystal's structure and ground state.", "The gap in r²SCAN+rVV10 is typically 20 to 30% too narrow, by our tests."], "structure": {"cell": {"a": 4.051, "c": 11.604}, "sites": [["Cd", "1a", 0, 0, 0], ["Zn", "1d", 0, 0, 0.5], ["Zn", "2f", 0.5, 0.5, 0.2616], ["Se", "2g", 0, 0.5, 0.1432], ["Se", "2g", 0, 0.5, 0.6192]], "relaxed_in": "r²SCAN+rVV10", "starting_structure": "a calculated one from the Alexandria database"}, "values": {"infrared_active_lines": 11, "strongest_line_cm-1": 205, "its_intensity_km_per_mol": 559, "total_intensity_km_per_mol": 1347, "highest_polar_longitudinal_frequency_cm-1": 243, "lines": [{"frequency_cm-1": 43, "symmetry": "E (⊥ c)", "relative_intensity": 0, "raman_active": true, "kinetic_energy": "Cd 45%, Se 36%, Zn 20%"}, {"frequency_cm-1": 57, "symmetry": "E (⊥ c)", "relative_intensity": 0, "raman_active": true, "kinetic_energy": "Zn 50%, Se 44%"}, {"frequency_cm-1": 67, "symmetry": "E (⊥ c)", "relative_intensity": 0, "raman_active": true, "kinetic_energy": "Zn 60%, Se 40%"}, {"frequency_cm-1": 106, "symmetry": "B2 (∥ c)", "relative_intensity": 0, "raman_active": true, "kinetic_energy": "Se 44%, Cd 35%, Zn 21%"}, {"frequency_cm-1": 113, "symmetry": "A1", "relative_intensity": null, "raman_active": true, "kinetic_energy": "Se 54%, Zn 46%"}, {"frequency_cm-1": 179, "symmetry": "E (⊥ c)", "relative_intensity": 44, "raman_active": true, "kinetic_energy": "Se 67%, Cd 31%"}, {"frequency_cm-1": 184, "symmetry": "B2 (∥ c)", "relative_intensity": 11, "raman_active": true, "kinetic_energy": "Zn 50%, Cd 34%, Se 15%"}, {"frequency_cm-1": 194, "symmetry": "A1", "relative_intensity": null, "raman_active": true, "kinetic_energy": "Se 100%"}, {"frequency_cm-1": 203, "symmetry": "B2 (∥ c)", "relative_intensity": 67, "raman_active": true, "kinetic_energy": "Zn 58%, Se 40%", "motion": "stretches Zn–Se"}, {"frequency_cm-1": 205, "symmetry": "E (⊥ c)", "relative_intensity": 100, "raman_active": true, "kinetic_energy": "Zn 52%, Se 48%", "motion": "stretches Zn–Se"}, {"frequency_cm-1": 207, "symmetry": "E (⊥ c)", "relative_intensity": 16, "raman_active": true, "kinetic_energy": "Se 54%, Zn 46%", "motion": "stretches Zn–Se"}, {"frequency_cm-1": 212, "symmetry": "E (⊥ c)", "relative_intensity": 1, "raman_active": true, "kinetic_energy": "Se 61%, Zn 39%", "motion": "stretches Zn–Se"}, {"frequency_cm-1": 230, "symmetry": "B2 (∥ c)", "relative_intensity": 1, "raman_active": true, "kinetic_energy": "Se 51%, Zn 39%", "motion": "stretches Zn–Se"}, {"frequency_cm-1": 234, "symmetry": "A1", "relative_intensity": null, "raman_active": true, "kinetic_energy": "Zn 54%, Se 46%", "motion": "stretches Zn–Se"}]}, "ground_state": {"method": "r²SCAN+rVV10", "program": "dft", "energy_above_hull_meV_per_atom": 10, "magnetic_order": "none"}, "notes_on_the_results": {"notes": ["The Born charges, as means over directions and each element's atoms, are 2.18 for Cd, 2.07 for Zn and −2.09 for Se."]}, "run_times": {"this_property": ["r²SCAN+rVV10 finite-difference Γ-point phonons with their ground state (8 atoms, 100 k-points): 45 s on 16 vCPUs (AMD EPYC).", "r²SCAN DFPT permittivity and Born charges with their ground state (8 atoms, 100 k-points, 324-point k-mesh for the density and further k-points of its own for the field's response): 48 s on 16 vCPUs (AMD EPYC).", "Together these used 25 vCPU-minutes."]}}